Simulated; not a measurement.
{"formula": "Sr3CaIrO6", "space_group": "R-3c", "property": "effective masses", "method": {"name": "r²SCAN without spin–orbit coupling or phonons, as the bare bands' conductivity masses, averaged over each edge's carriers at 300 K", "program": "The DFT code and BoltzTraP2 26.3.1", "known_error": "We have no test on magnets or on bands as narrow as its electrons', whose masses depend strongly on the functional, and whose real carriers often hop as small polarons."}, "notes": ["A carrier's mass is the harmonic mean over directions.", "The distance to the next band is the least at one k-point, among the states within 0.1 eV of the edge.", "The masses are averaged over magnetic domains.", "A density-of-states mass is that of one band with both spins which would hold as many carriers.", "Spin–orbit coupling on its heavy atoms can change the masses markedly.", "The moments are held in their order, which a real crystal may have lost at 300 K. Another order, even of nearly the same energy, can halve or double a heavy mass.", "Coordinates of k are in the reciprocal axes of the conventional cell.", "The remaining notes are on the crystal's structure and ground state.", "The ground state's two gaps alone don't show whether spin–orbit coupling has inverted the bands.", "The magnetic orders were compared without spin–orbit coupling, which is strong on Ir, and can change which is lowest.", "r²SCAN can choose the wrong magnetic order, or give one to a crystal that really has none."], "caution": "Some of these results are doubtful; see the notes after them.", "values": {"electron_mass_mₑ": 4.6, "electron_masses_by_direction_mₑ": {"in the ab plane": 4.1, "along c": 6.1}, "electron_density_of_states_mass_mₑ": 3.7, "effective_density_of_conduction_states_at_300_K_per_cm3": 1.8e+20, "conduction_bottom_at": "near k = (0.32, 0, 0.57)", "distance_to_the_next_conduction_band_of_its_spin_eV": 0.0, "distance_to_the_conduction_bottom_of_the_other_spin_eV": 2.8, "hole_mass_mₑ": 2.7, "hole_masses_by_direction_mₑ": {"in the ab plane": 3.0, "along c": 2.2}, "hole_density_of_states_mass_mₑ": 3.5, "effective_density_of_valence_states_at_300_K_per_cm3": 1.6e+20, "valence_top_at": "near k = (0.12, 0.12, 0)", "distance_to_the_next_valence_band_of_its_spin_eV": 0.01, "distance_to_the_valence_top_of_the_other_spin_eV": 0.17}, "structure": {"cell": {"a": 9.743, "c": 11.459}, "sites": [["Sr", "18e", 0.3639, 0, 0.25], ["Ca", "6a", 0, 0, 0.25], ["Ir", "6b", 0, 0, 0], ["O", "36f", 0.0239, 0.1798, 0.3946]], "relaxed_in": "r²SCAN", "starting_structure": "a calculated one from the Materials Project"}, "ground_state": {"method": "r²SCAN", "program": "dft", "energy_above_hull_meV_per_atom": 0, "magnetic_order": "ferromagnetic"}, "notes_on_the_results": {"notes": ["HSE06 puts the conduction bottom near k = (0.36, 0, 0.71), so the electrons' masses may differ from these.", "HSE06 puts the valence top at Γ, so the holes' masses may differ from these.", "The gap of these bands, 0.14 eV, is well under HSE06's, 1.35, but HSE06 can overstate the gaps of such compounds, so either may be the nearer.", "The real crystal may be a metal, without these band edges.", "The remaining notes are on the crystal's structure and ground state.", "A distortion to a lower symmetry strains the crystal by up to 0.8% and shifts atoms by up to 0.03 Å, which is averaged out in the structure that is given.", "Without a U, the gap in r²SCAN of a compound with moments on an open d shell can be several times too narrow."]}, "run_times": {"this_property": ["r²SCAN single point with band energies, 7 runs (22 atoms, 128 k-points, spin-polarised): from 37 s (bands at 2 k-points) to 3.2 min (bands at 284 k-points) on 16 vCPUs, summing to 12 min.", "BoltzTraP2, band interpolation and Boltzmann transport (22 atoms, 9 bands, 577 irreducible k-points): 33 s on 4 vCPUs (AMD EPYC).", "Together these used 3.2 vCPU-hours."]}}